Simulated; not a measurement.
{"formula": "Y2Rh5ZnB2", "space_group": "P4/mbm", "property": "optical response and colour of a metal", "method": {"name": "r²SCAN", "program": "dft", "known_error": "In our tests on 21 metals, its reflectance near 633 nm missed the measured one by 4 percentage points in the median, but by 19 to 28 in copper, TiN and AuAl₂, and in an earlier test by 38 in VN."}, "notes": ["The spectrum is that of independent particles, without local fields or spin–orbit coupling. The free electrons' damping isn't calculated, but taken as 0.1 eV. The transitions between bands are smeared by 0.1 eV, and their lifetimes, which would smooth peaks and dips, are left out.", "A reflectance is a flat surface's at normal incidence, and the colour is that of its mirror reflection in daylight. They and ε are means over polarisations. The film is free-standing and has that mean ε, and the sunlight is AM1.5G. The sphere is far smaller than the wavelength, and a value for a range is a mean over photon energy.", "The lowest plasmon is taken as the first energy at which ε₁ rises through zero with an ε₂ under 2, or under 5 if that zero is sharp. The strongest peak of energy loss can lie far higher. Over 8 eV ε₁ often grazes zero, so the plasmon can be many eV wide, and another zero could have counted. Its energy hasn't been tested against measurement."], "structure": {"cell": {"a": 9.467, "c": 3.151}, "sites": [["Y", "4g", 0.1762, 0.6762, 0], ["Rh", "2c", 0, 0.5, 0.5], ["Rh", "8j", 0.0693, 0.2203, 0.5], ["Zn", "2a", 0, 0, 0], ["B", "4g", 0.3765, 0.8765, 0]], "relaxed_in": "r²SCAN", "starting_structure": "a calculated one from the Alexandria database"}, "values": {"unscreened_plasma_energy_of_free_electrons_eV": 3.76, "least_unscreened_plasma_energy_over_polarisations_eV": 3.19, "polarisation_of_plasmon_and_onset": "along c", "lowest_plasmon_eV": 13.28, "interband_onset_eV": null, "reflectance_percent": {"450 nm": 46, "550 nm": 49, "633 nm": 51, "650 nm": 51}, "permittivity_at_633_nm": {"ε1": 2.2, "ε2": 20}, "interband_ε2": {"0.5 eV": 43, "0.75 eV": 26, "1 eV": 31, "1.25 eV": 23, "1.5 eV": 20, "2 eV": 19, "3 eV": 14, "5 eV": 10}, "colour_CIELAB": {"L*": 76, "a*": 0, "b*": 3, "C*": 3}, "sunlight_absorbed_by_an_opaque_piece_percent": 46, "daylight_through_a_10_nm_film_percent": 26, "width_of_hyperbolic_range_eV": 0.0, "absorption_of_a_small_sphere_in_water_um2_per_um3": {"400 to 700 nm": 15, "700 to 1350 nm": 5.7}, "mean_interband_ε2_from_800_to_2500_nm": 27}, "ground_state": {"method": "r²SCAN", "program": "dft", "energy_above_hull_meV_per_atom": 0, "magnetic_order": "none"}, "notes_on_the_results": {"notes": ["The free electrons' plasma energy is 3.76 eV (3.2 across c and 4.7 along c). The plasmon is given for light polarised along c, where the crystal conducts best. That polarisation's ε₁ first rises through zero at 0.69 eV, but with an ε₂ of 38 that is too damped to count as a plasmon. The lowest zero that is sharp, or has little loss, is the plasmon at 13.28 eV.", "Up to 8 eV, the mean ε₂ of the transitions between bands has a local peak of 11 at 5.2 eV. For light polarised along c, the ε₂ of the transitions between bands is already over 1 at 0.3 eV, the lowest energy that is looked at, so no onset is given. A clear window, in which it stays under 1 just above the plasmon, is looked for only where the plasmon lies under 5 eV.", "At 633 nm, by axis, ε is 1.2 + 23i across c and 4.0 + 13i along c. Depending on the polarisation, it reflects 55% across c and 42% along c, a contrast of 13 points.", "The absorption of a small sphere of it in water has no strong, clear peak between 0.5 and 5 eV, but rises to 40 μm² per μm³ by 5 eV. The sphere's plasmon needs ε₁ near −3.5 and a small ε₂.", "From 0.90 eV to 1.76 eV, ε₁ is negative for one polarisation and positive for another, and that is the widest of several such stretches. But to count as hyperbolic it has to be larger in size than ε₂ in both, and no such range is 0.05 eV wide. Within that stretch it comes nearest at 1.20 eV, where ε is 10 + 21i across c and −22 + 30i along c."]}, "run_times": {"this_property": ["r²SCAN single point with independent-particle optics (20 atoms, 224 k-points, 112-point k-mesh for the optics, 285 bands, k·p interpolation between the k-points): 3.4 min on 4 vCPUs (AMD EPYC)."]}}